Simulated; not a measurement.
{"formula": "LiCaInN2", "space_group": "P2_1/c", "property": "electric field gradients and quadrupole couplings", "method": {"name": "r²SCAN", "program": "dft", "known_error": "In our tests on 74 crystals, 83 quadrupole couplings of various elements lay typically 10% from the measured ones, and within 25% four times in five, though small ones can be far off."}, "notes": ["The gradients are for atoms at rest. Vzz is the tensor's principal value of largest size. A coupling is the size of eQVzz/h, for the isotope's tabulated quadrupole moment Q (Stone, IAEA, INDC(NDS)-0833, 2021). A site's number counts its element's sites in the structure's order.", "Spin–orbit coupling is left out, which can move the gradients at and beside In. In our tests it moved some heavy elements' by next to nothing, and Bi's in Bi₂Se₃ by over half.", "The remaining notes are on the crystal's structure and ground state.", "The gap in r²SCAN is typically 20 to 30% too narrow, by our tests."], "structure": {"cell": {"a": 6.116, "b": 7.158, "c": 6.159, "beta": 90.2}, "sites": [["Li", "4e", 0.1632, 0.1027, 0.414], ["Ca", "4e", 0.4756, 0.1298, 0.748], ["In", "4e", 0.1249, 0.6459, 0.4087], ["N", "4e", 0.2366, 0.1201, 0.0783], ["N", "4e", 0.2678, 0.6242, 0.0844]], "relaxed_in": "r²SCAN", "starting_structure": "a calculated one from the Open Quantum Materials Database"}, "values": {"sites": {"Li": {"Vzz_1e21_V_per_m2": 0.31, "asymmetry": 0.64, "isotope": "7Li", "quadrupole_coupling_size_MHz": 0.304, "highest_NQR_line_MHz": 0.162}, "Ca": {"Vzz_1e21_V_per_m2": 1.6, "asymmetry": 0.68, "isotope": "43Ca", "quadrupole_coupling_size_MHz": 1.57, "highest_NQR_line_MHz": 0.321}, "In": {"Vzz_1e21_V_per_m2": 6.92, "asymmetry": 0.53, "Vzz_axis": "towards a neighbouring N", "isotope": "115In", "quadrupole_coupling_size_MHz": 129, "highest_NQR_line_MHz": 21.0}, "N1": {"Vzz_1e21_V_per_m2": -4.07, "asymmetry": 0.49, "isotope": "14N", "quadrupole_coupling_size_MHz": 2.01, "highest_NQR_line_MHz": 1.75}, "N2": {"Vzz_1e21_V_per_m2": -3.76, "asymmetry": 0.36, "isotope": "14N", "quadrupole_coupling_size_MHz": 1.86, "highest_NQR_line_MHz": 1.56}}}, "ground_state": {"method": "r²SCAN", "program": "dft", "energy_above_hull_meV_per_atom": 1, "magnetic_order": "none"}, "notes_on_the_results": {"notes": ["By Löwdin's projections, In's p orbital along the axis of Vzz holds 0.51 electrons, and the two across it 0.53 each on average. These counts move charge from anions to cations, so they compare only between sites with like neighbours, and to about 0.03 electron. In our tests an imbalance of under 0.2 electron followed the gradient poorly."]}, "run_times": {"this_property": ["r²SCAN single point with electric field gradients (20 atoms, 144 k-points): 4 s on 16 vCPUs (AMD EPYC).", "r²SCAN single point (20 atoms, 144 k-points): 19 s on 16 vCPUs (Intel Xeon).", "Together these used 6.1 vCPU-minutes."]}}